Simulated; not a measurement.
{"formula": "EuHfS3", "space_group": "Pnma", "property": "orbital make-up of the electronic states", "method": {"name": "r²SCAN, with Löwdin's projections of the states", "program": "our DFT code", "known_error": "In our tests on 61 crystals, our DFT code and VASP agreed within 0.05 eV on a centre and 1 point on a share nine times in ten, but another choice of orbitals often changes a share by 10 to 60% of itself, and typically moves a centre by 0.1 eV, or by 0.3 for an early metal's d and 0.7 for a metal's p."}, "notes": ["Our DFT code projects the states on free atoms' orbitals, made orthogonal by Löwdin's method, and our own script averages over energy, so counts and shares are approximate.", "A shell's centre is the mean energy of the middle 80% of its filled states, over all its element's atoms, and its marks are the means around their 10% and 90% points. Its count includes its share of the bonds, so a formally empty shell has one too.", "The shares of the highest filled and the lowest empty state are means over any states that are degenerate with them. Those within 0.3 eV can differ, since a flatter band nearby can outweigh that state.", "The rest of the states lies in shells that aren't named, such as most elements' outer s, or in no orbital, as between the atoms. Most metals' empty p shells aren't projected on, so their neighbours' counts and shares take in part of that weight.", "The d shell of Eu is wide enough to take in part of the neighbours' states, so its weight in the filled states can be too high.", "These states are calculated without spin–orbit coupling, which would split Eu 4f and Hf 5d, and could mix or swap the make-up of the band edges.", "The remaining notes are on the crystal's structure and ground state.", "r²SCAN can make the volume of a compound of divalent Eu 5% too small.", "r²SCAN puts europium's filled 4f states too high, so the real gap may be much wider than r²SCAN's.", "With spin–orbit coupling a gap in r²SCAN is usually too narrow, so it needn't be nearer the real one than the gap without.", "r²SCAN can choose the wrong magnetic order, or give one to a crystal that really has none."], "values": {"filled_shells": {"Eu 5d": {"electrons_per_atom": 1.4, "centre_eV": null, "lower_mark_eV": null, "upper_mark_eV": -2.6}, "Eu 4f": {"electrons_per_atom": 6.9, "centre_eV": -0.1, "lower_mark_eV": -0.2, "upper_mark_eV": 0.0}, "Hf 5d": {"electrons_per_atom": 2.6, "centre_eV": null, "lower_mark_eV": null, "upper_mark_eV": -2.4}, "S 3p": {"electrons_per_atom": 4.7, "centre_eV": -3.88, "lower_mark_eV": -5.6, "upper_mark_eV": -2.4}}, "shares_within_0.3_eV_of_the_valence_band_top_percent": {"Eu 4f": 96, "Hf 5d": 2, "S 3p": 1}, "shares_within_0.3_eV_of_the_conduction_band_bottom_percent": {"Hf 5d": 69, "Eu 4f": 18, "S 3p": 5, "Eu 5d": 4, "the rest": 4}, "shares_of_the_highest_filled_state_percent": {"Eu 4f": 96, "Hf 5d": 1, "S 3p": 1}, "shares_of_the_lowest_empty_state_percent": {"Hf 5d": 70, "Eu 4f": 21, "Eu 5d": 6, "S 3p": 1, "the rest": 3}}, "structure": {"cell": {"a": 7.09, "b": 9.639, "c": 6.607}, "sites": [["Eu", "4c", 0.0901, 0.25, 0.469], ["Hf", "4a", 0, 0, 0], ["S", "4c", 0.4768, 0.25, 0.6089], ["S", "8d", 0.1933, 0.5543, 0.6859]], "relaxed_in": "r²SCAN", "starting_structure": "a calculated one from the Materials Project"}, "ground_state": {"method": "r²SCAN", "program": "our DFT code", "energy_above_hull_meV_per_atom": 0, "magnetic_order": "antiferromagnetic"}, "notes_on_the_results": {"notes": ["Part of Eu 5d lies far down, among the s bands, which pull its lower mark down to −13.7 eV, and can pull its centre too, which comes out at −5.92 eV, so neither is given as a value.", "Part of Hf 5d lies far down, among the s bands, which pull its lower mark down to −12.4 eV, and can pull its centre too, which comes out at −5.19 eV, so neither is given as a value.", "Energies are from the valence-band top, and states are counted down to −12 eV, or −17 for Eu 5d, Hf 5d and S 3p. A shell may have gaps between its marks, so its centre is a mean and needn't be a level. Weight in a distant band can pull a mark far out, and the centre too."]}, "run_times": {"this_property": ["Our DFT code, r²SCAN single point with density of states (20 atoms, 60 k-points, 432-point k-mesh for the density of states, spin-polarised): 5.0 min on 16 vCPUs (AMD EPYC)."]}}